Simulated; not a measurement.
{"formula": "K4NaCe3S8", "space_group": "R-3m", "property": "electric field gradients and quadrupole couplings", "method": {"name": "r²SCAN+rVV10", "program": "dft", "known_error": "In our tests on 74 crystals, none a known magnet or with a U, 83 quadrupole couplings lay typically 10% from the measured ones, but small ones can be far off, and in four salts with nearly degenerate d orbitals Fe's Mössbauer splittings were mostly 1.6 to 3 times too large."}, "notes": ["The gradients are for atoms at rest. Vzz is the tensor's principal value of largest size. A coupling is the size of eQVzz/h, for the isotope's tabulated quadrupole moment Q (Stone, IAEA, INDC(NDS)-0833, 2021). A site's number counts its element's sites in the structure's order.", "Spin–orbit coupling is left out, which can move the gradients at and beside Ce. In our tests it moved some heavy elements' by next to nothing, and Bi's in Bi₂Se₃ by over half.", "The gradients are those of the magnetic state, whose order, uneven filling of the orbitals or slight distortion can give a site a gradient or an asymmetry that the structure's symmetry forbids. Where it makes a site's atoms differ, the largest is given. An NQR line leaves out the hyperfine field of that order, which would split it.", "The remaining notes are on the crystal's structure and ground state.", "r²SCAN leaves the 4f electron of trivalent Ce at the Fermi level, which can make an insulator a metal. A partly filled 4f shell has several states in r²SCAN, and a calculation can end in one that is up to 0.1 eV per atom above the lowest.", "r²SCAN+rVV10 can give a metal moments that are too large, or that the real one lacks, and can choose the wrong order."], "caution": "The crystal's structure or ground state is in some doubt; see the notes after the results.", "values": {"sites": {"K1": {"Vzz_1e21_V_per_m2": -2.09, "asymmetry": 0.0, "isotope": "39K", "quadrupole_coupling_size_MHz": 3.05, "highest_NQR_line_MHz": 1.53}, "K2": {"Vzz_1e21_V_per_m2": -1.44, "asymmetry": 0.25, "isotope": "39K", "quadrupole_coupling_size_MHz": 2.09, "highest_NQR_line_MHz": 1.06}, "Na": {"Vzz_1e21_V_per_m2": 0.35, "asymmetry": 0.0, "Vzz_axis": "along c", "isotope": "23Na", "quadrupole_coupling_size_MHz": 0.888, "highest_NQR_line_MHz": 0.444}, "Ce": {"Vzz_1e21_V_per_m2": null}, "S1": {"Vzz_1e21_V_per_m2": -0.11, "asymmetry": 0.0, "isotope": "33S", "quadrupole_coupling_size_MHz": 0.187, "highest_NQR_line_MHz": 0.093}, "S2": {"Vzz_1e21_V_per_m2": -1.5, "asymmetry": 0.34, "isotope": "33S", "quadrupole_coupling_size_MHz": 2.51, "highest_NQR_line_MHz": 1.28}}}, "structure": {"cell": {"a": 8.281, "c": 21.626}, "sites": [["K", "3a", 0, 0, 0], ["K", "9e", 0.5, 0, 0], ["Na", "3b", 0, 0, 0.5], ["Ce", "9d", 0.5, 0, 0.5], ["S", "6c", 0, 0, 0.2364], ["S", "18h", 0.1583, 0.8417, 0.0988]], "relaxed_in": "r²SCAN+rVV10", "starting_structure": "a calculated one from the Alexandria database"}, "ground_state": {"method": "r²SCAN+rVV10", "program": "dft", "energy_above_hull_meV_per_atom": 13, "magnetic_order": "antiferromagnetic", "kind_of_order_is_decided_in_this_method": false}, "notes_on_the_results": {"notes": ["In 10²¹ V/m², Vzz comes out as +9.27 (asymmetry 0.13) at Ce. That isn't given as a value, since the f shell may be partly filled, and this calculation can't be relied on for which of its orbitals are filled.", "At K1, K2, S1 and S2, a coarser mesh of k-points may change the gradient by up to a quarter, or by 0.04 × 10²¹ V/m² where it is small.", "The remaining notes are on the crystal's structure and ground state.", "The magnetic order is undecided, since the lowest states are too close to rank with confidence.", "The ground state's Fermi level lies less than 0.1 eV above a gap of about 1.0 eV, with 2 electrons between them for every 32 atoms, and less than 0.1 eV below a gap of about 0.4 eV, with 4 holes between them for every 32 atoms."]}, "run_times": {"this_property": ["r²SCAN+rVV10 single point with electric field gradients (32 atoms, 196 k-points, spin-polarised): 17 min on 32 vCPUs (Intel Xeon).", "r²SCAN+rVV10 single point with electric field gradients (32 atoms, 64 k-points, spin-polarised): 8.1 min on 16 vCPUs (Intel Xeon).", "Together these used 11 vCPU-hours."]}}